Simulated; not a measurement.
{"formula": "Bi2MgInO6", "space_group": "R3", "property": "relaxed structure and formation energy", "method": {"name": "r²SCAN", "program": "dft", "known_error": "On oxides and halides in our tests, it missed measured formation enthalpies by 0.07 eV per atom and volumes by 1% on average. Its competing phases and elements may have used any of our builds. Put on one zero, their energies agreed within 0.13 meV per atom in nine of ten, but about one magnetic run in fifty ended in another state."}, "notes": ["A learned potential took the relaxation's first steps, and DFT finished it. No distortion of lower symmetry was looked for, except any that an order of spins or orbitals brings, so the crystal may be unstable against one.", "The values with spin–orbit coupling rest on a further run, with no atom moved and the spins started along c. All the others leave it out. In our tests on four compounds of Pb, formation energies lay 0.12 eV per atom below measured enthalpies on average without the coupling, and 0.03 below with it.", "The hull is built from a list of measured and predicted phases of these elements, in the same method. Most of those were relaxed by a learned potential and then loosely by DFT, which in a few left the potential's cell as it was.", "Without spin–orbit coupling, which lowers free atoms of Tl, Pb, Bi and Po, the cohesive energy is too high.", "A label such as Bi1 counts that element's sites, in the structure's order.", "Our list of phases has no other structure of this formula, so none was compared.", "The gap of an oxide of Zn, Cd, In or tetravalent Sn in r²SCAN is often half the real one.", "r²SCAN can choose the wrong magnetic order, or give one to a crystal that really has none."], "caution": "Some of these results are doubtful; see the notes after them.", "structure": {"cell": {"a": 5.666, "c": 14.565}, "sites": [["Bi", "3a", 0, 0, 0], ["Bi", "3a", 0, 0, 0.4911], ["Mg", "3a", 0, 0, 0.7106], ["In", "3a", 0, 0, 0.2133], ["O", "9b", 0.063, 0.6969, 0.2771], ["O", "9b", 0.0782, 0.3586, 0.7733]], "relaxed_in": "r²SCAN", "before_relaxation": {"source": "a calculated one from the Alexandria database", "space_group": "R3", "cell": {"a": 5.719, "c": 14.883}, "sites": [["Bi", "3a", 0, 0, 0], ["Bi", "3a", 0, 0, 0.492], ["Mg", "3a", 0, 0, 0.7095], ["In", "3a", 0, 0, 0.2118], ["O", "9b", 0.0599, 0.6941, 0.2759], ["O", "9b", 0.0725, 0.3574, 0.7722]]}}, "values": {"formation_energy_eV_per_atom": -1.631, "energy_above_hull_meV_per_atom": 85, "cohesive_energy_eV_per_atom": 4.2, "band_gap_eV": 0.28, "gap_is_direct": false, "least_direct_gap_eV": 0.45, "density_g_per_cm3": 8.04, "volume_Å3_per_atom": 13.5, "magnetic_order": "ferromagnetic", "kind_of_order_is_decided_in_this_method": false, "net_moment_μB_per_formula_unit": 1.0, "formation_energy_with_spin_orbit_eV_per_atom": -1.534, "band_gap_with_spin_orbit_eV": 0.27, "dimensions_of_bonding": 3, "is_polar": true, "nearest_neighbours_Å": {"Mg–O": 2.06, "In–O": 2.13, "Bi–O": 2.24}, "neighbours": {"Bi1": "6 O (3 at 2.24 and 3 at 2.31 Å)", "Bi2": "6 O at 2.38 Å", "Mg": "6 O (3 at 2.06 and 3 at 2.18 Å) [MgO₆ octahedron, angles 80 to 102°]", "In": "6 O (3 at 2.13 and 3 at 2.24 Å) [InO₆ octahedron, angles 77 to 102°]", "O1": "1 In at 2.13 Å, 1 Mg at 2.18 Å and 2 Bi at 2.31 and 2.38 Å", "O2": "1 Mg at 2.06 Å, 2 Bi at 2.24 and 2.38 Å and 1 In at 2.24 Å"}, "shortest_distances_of_other_pairs_Å": {"Bi–In": 3.11, "Bi–Mg": 3.2, "Bi–Bi": 4.0}, "lowest_mixture_of_other_formulas": [{"formula": "Bi4O7", "space_group": "P-1", "share_of_atoms": 0.55, "formation_energy_eV_per_atom": -1.197, "structure_is_from": "the Materials Project"}, {"formula": "In2O3", "space_group": "Ia-3", "share_of_atoms": 0.25, "formation_energy_eV_per_atom": -1.851, "structure_is_from": "the Materials Project"}, {"formula": "MgO", "space_group": "Fm-3m", "share_of_atoms": 0.2, "formation_energy_eV_per_atom": -2.973, "structure_is_from": "the Materials Project"}], "energy_above_that_mixture_meV_per_atom": 85}, "notes_on_the_results": {"notes": ["Through its 6 O, Bi1 shares a face with 1 In, edges with 3 Mg, and corners with 6 Bi (Bi–O–Bi 120 to 125°) and 3 In. Through its 6 O, Bi2 shares a face with 1 Mg, edges with 3 In, and corners with 6 Bi (Bi–O–Bi 120 to 125°) and 3 Mg. Through its 6 O, Mg shares a face with 1 Bi, edges with 3 Bi, and corners with 3 Bi and 6 In. Through its 6 O, In shares a face with 1 Bi, edges with 3 Bi, and corners with 3 Bi and 6 Mg.", "The formation energy is relative to rhombohedral Bi, hcp Mg, tetragonal In and O₂ molecules.", "The magnetic order is undecided, since the lowest states are too close to rank with confidence.", "The gap depends on the order: in r²SCAN and on the same k-points, another state, with opposed spins and no net moment, has a gap that is 0.08 eV wider.", "The band gap runs from the top of the valence bands at a point near k = (0.03, 0.27, 1.47) in the majority spin to the bottom of the conduction bands at Γ in the other. The least direct gap within one spin lies at the zone-boundary point k = (0, 0, 1.5). Here k is in the reciprocal axes of the conventional cell.", "Spin–orbit coupling changes the gap by at most a third, and on average narrows the direct gaps by under a third of the least one, so the bands are taken not to be inverted by it.", "By the formula's charges, its Bi has a partly filled s shell, so in the real crystal those ions may split into two valences, and have no moments. In our tests the lowest forms of BaBiO₃, SrBiO₃ and BiO₂ had two Bi sites and no moments."]}, "run_times": {"relaxation_and_ground_state": ["The learned potential PET-MAD, first guess at the structure, which DFT may not use (10 atoms): 13 s on 4 vCPUs (AMD EPYC).", "r²SCAN single point, 7 runs: from 6 s (10 atoms, 98 k-points, light settings) to 26 s (10 atoms, 98 k-points, spin-polarised, light settings) on 4 vCPUs (AMD EPYC), summing to 97 s.", "r²SCAN single point, 10 runs (spin-polarised): from 9 s (10 atoms, 7×7×7 k-mesh) to 15 s (20 atoms, 64 k-points, light settings) on 16 vCPUs (AMD EPYC), summing to 1.9 min.", "r²SCAN relaxation (10 atoms, 5×5×5 k-mesh, spin-polarised, 7 steps): 13 s on 16 vCPUs (AMD EPYC).", "r²SCAN single point with band energies, 2 runs (10 atoms, 392 k-points, spin-polarised): 12 s (bands at 21 k-points) and 22 s (bands at 175 k-points) on 16 vCPUs (AMD EPYC).", "r²SCAN single point with band energies (10 atoms, 98 k-points, bands at 13 k-points, spin-polarised): 15 s on 4 vCPUs (AMD EPYC).", "r²SCAN+SOC single point with band energies, 2 runs (10 atoms, 98 k-points): 9 s (with a search for the band edges over many further k-points) and 10 s (bands at 13 k-points) on 16 vCPUs (AMD EPYC).", "Together these used 57 vCPU-minutes."]}}